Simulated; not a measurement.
{"formula": "SnNb2O6", "space_group": "C2/c", "property": "point defect", "of": {"defect": "Sn on Nb's site"}, "method": {"name": "HSE06 supercell at one k-point, with the atoms held where r²SCAN left them after a search in PBEsol, and corrected for its size", "program": "VASP 6.6.1, with our DFT code for the band gap and the permittivities, and pydefect 0.10.1 for the correction", "known_error": "This sort of defect wasn't checked systematically, but donors' levels deeper than 0.1 eV were 0.3 eV from measured ones on average, and anion vacancies' 0.5 eV; it binds localised holes less deeply than our study in r²SCAN, by up to 2 eV in the widest gaps."}, "notes": ["Charges from +1 to −1 were calculated, in a supercell of 72 atoms whose images lie 10.4 Å apart. There, at one mean-value k-point, away from Γ, VASP relaxed eight defect structures with PBEsol, and then, with r²SCAN, the best at each charge that the defect held. A relaxation stops, often at its first step in the second functional, once it is predicted to gain under 4 meV more in the first or 8 meV in the second, and that gain is counted. One that runs out of steps may have up to 50 meV left. The size correction (after Kumagai and Oba) uses a static permittivity of 20 to over 200 by axis.", "VASP then ran HSE06 on three of the defect's structures and on the perfect cell, with the atoms held. Those are the states that were stable in r²SCAN or might become so, and the hybrid hasn't tested any other charge. The valence-band top is the perfect cell's highest level, moved by r²SCAN's step from its k-point to the true top, and the gap of 2.5 eV is HSE06's by our DFT code. These values leave out spin–orbit coupling, which hardly changes the ground state's gap.", "Only the nearest neighbours are listed, so longer bonds may be left out.", "In such a compound of Nb, HSE06's gap may be too wide as well as too narrow, and the levels' depths err with it.", "The remaining notes are on the crystal's structure and ground state.", "The gap in r²SCAN is typically 20 to 30% too narrow, by our tests."], "values": {"host_band_gap_eV": 2.5, "stable_charges": [0, -1], "further_charges_may_be_stable": true, "transition_levels": [{"charges": "0/-1", "above_valence_band_eV": 0.34, "below_conduction_band_eV": 2.16}]}, "structure": {"cell": {"a": 17.168, "b": 4.892, "c": 5.586, "beta": 91.4}, "sites": [["Sn", "4e", 0, 0.2273, 0.25], ["Nb", "8f", 0.1699, 0.2407, 0.6749], ["O", "8f", 0.0729, 0.0804, 0.5931], ["O", "8f", 0.1435, 0.4605, 0.9267], ["O", "8f", 0.2192, 0.0607, 0.3508]], "relaxed_in": "r²SCAN", "starting_structure": "a measured one from the Crystallography Open Database"}, "ground_state": {"method": "r²SCAN", "program": "our DFT code", "energy_above_hull_meV_per_atom": 0, "magnetic_order": "none"}, "notes_on_the_results": {"notes": ["As the Fermi level rises through the gap, the defect's charge goes from 0 to −1. (0/−1) lies 0.34 eV above the valence-band top and 2.16 eV below the conduction-band bottom. No positive state was found to be stable in the gap (but no starting structure put a second hole into the first one's distortion).", "Counting from the valence-band top, the study from r²SCAN's energies, in the same gap, has (0/−1) at 0.44 eV. That study's energy at a charge of 0 isn't plain r²SCAN's, whose self-interaction tends to spread a carrier. The trapped hole's energy is taken from its orbital, as calculated in the same structure without that carrier.", "At a charge of −1, it has 6 O at 2.00 to 2.13 Å, where Nb had 6 O at 1.84 to 2.20 Å. At a charge of 0, with one unpaired electron and 42% of the atoms' spin on one Sn, it has 6 O at 2.00 to 2.12 Å, where Nb had 6 O at 1.84 to 2.20 Å.", "With self-interaction taken out, the study in r²SCAN traps a hole 0.44 eV from the valence-band top, at a charge of 0. Methods can differ by half an eV or more on such a carrier, even on one structure."]}, "run_times": {"this_property": ["Our DFT code, r²SCAN single point (18 atoms, 36 k-points): 10 s on 4 vCPUs (Intel Xeon Platinum 8488C).", "Our DFT code, HSE06 single point with band energies (18 atoms, 36 k-points, bands at 3 k-points): 58 s on 16 vCPUs (AMD EPYC).", "Our DFT code, r²SCAN single point with band energies (18 atoms, 100 k-points, bands at 4 k-points): 18 s on 4 vCPUs (AMD EPYC 9R45).", "Our DFT code, r²SCAN DFPT Γ-point phonons, permittivity and Born charges with their ground state (18 atoms, 72 k-points, 72-point k-mesh for the density and further k-points of its own for the field's response): 53 s on 16 vCPUs (Intel Xeon).", "Our DFT code, r²SCAN DFPT Γ-point phonons with their ground state (18 atoms, 270 k-points): 3.0 min on 16 vCPUs (Intel Xeon).", "pydefect, finite-size charge corrections, 16 runs: 2 to 4 s each on 4 vCPUs, summing to 37 s.", "Its runs, timed or not, include those on the perfect crystal, and the semilocal search for the defect's structures."]}}